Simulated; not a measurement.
{"step": "Cu(CH3NC(CH3)NCH2)* → Cu* + CH3NC(CH3)NCH2*", "face": "η₂-CuAl(001)", "about": "Part of a network of reactions for the thermal atomic layer deposition of CuAl on itself. The slab was cut from the crystal at rev-vdW-DF2's lattice (a = 12.064, b = 4.085, c = 6.914 Å), and is 11.3 Å thick, with its lowest 70% of atoms held and Al and Cu outermost. That cell is monoclinic, with β = 124.9°. In rev-vdW-DF2 it had the lowest surface energy of 43 endings of 6 low-index faces that aren't polar, each in its smallest cell, at chemical potentials midway between those of the film's equilibria with its two neighbouring solids. In rev-vdW-DF2's tests of this slab with Cl, CO and an adatom, a finer k-mesh than the energies' moved an energy of adsorption by up to 0.02 eV (1.6%), a wider cell (where the site was the same) by 0.01 eV (1.1%), and more held layers by 0.05 eV (3.6%), where the percentages are of those energies' mean size. The film is taken to be this form of the crystal, though it may grow in another, or be amorphous.", "method": "Plane-wave PAW DFT in our DFT code. rev-vdW-DF2 made the structures and vibrations, from starts that learned potentials proposed, and r²SCAN+rVV10, optB88-vdW and RPBE are single points on those structures. optB88-vdW is close kin to rev-vdW-DF2, so their agreement shows little, and RPBE has no dispersion, so it binds large fragments too weakly. A star marks what is adsorbed. Each fragment is alone in its cell on a clean face, where a film that grows is crowded and rough. Energies are electronic, with no zero-point energy unless they say so. The slab is Al60Cu55, with its lowest 80 atoms held, in a cell of 1.23 nm² by 30 Å, with a dipole correction. Its k-mesh is 2×2 shifted for structures and 3×3 shifted for energies, which are extrapolated from a Gaussian smearing of 0.2 eV. Each energy had a search for lower electronic states. rev-vdW-DF2's also tested for a magnet, and the other methods have spin only where it found one. Wavenumbers are with the slab held still, so by the reduced mass the stretch of a bond to one of its atoms is too low, by up to about half where that atom is much the lighter. Reactants and products are each at their lowest found, and apart, from runs that aren't among those timed here. Atoms count as bonded within 1.22 times the sum of their covalent radii plus 0.1 Å, and hollows of different stacking aren't told apart.", "search": "The learned potential PET-MAD began 32 scans, and refined the lowest, which it also tried at 24 other places. Another learned potential climbed from 32 copies of the lowest tops. DFT tried 2 of the lowest paths, and a lower one may exist. Moves between sites and conformers are taken to be faster than the step. One calculator jumped between all these structures, which is the likely cause of any warning on its trajectory's energy.", "known_errors": ["Against 15 barriers of small molecules on Ru, Rh, Ir and NiAl, derived from measurements (three are those of functionals that match molecular beams, one of them RPBE), the mean absolute error was 0.41 eV (46% of the mean size) in rev-vdW-DF2, 0.50 (55%) in r²SCAN+rVV10, 0.35 (39%) in optB88-vdW and 0.16 (18%) in RPBE. On average rev-vdW-DF2 put the 7 from the gas 0.56 eV (77%) too low, the 5 splittings on the surface 0.29 eV (31%) too low and the 3 recombinations 0.28 eV (22%) too high. In rev-vdW-DF2, 29 differences between them of over 0.2 eV (0.87 on average) were 58% off, and 86% had the right sign. So rev-vdW-DF2 missed our pass mark (0.2 eV and 25%, with differences under 50% off and 85% right in sign). RPBE met it. Trends between faces are barely tested. No measured case had a halogen, a precursor or a large ligand, or was on Mo or a silicide.", "In all 26 whole reactions that were checked against tabulated enthalpies (of metal halides, carbonyls and RuO₄), all four methods put the way from the gaseous precursor to the film too far uphill, by a mean 1.6 to 1.9 eV a molecule (47% to 57% of the mean size). Their spread doesn't show this error, and how it's shared among the steps is unknown.", "A random 162 steps were searched again on PET-MAD alone, about three times as hard and from another seed. In rev-vdW-DF2 its top was over 0.1 eV lower (about 14% of a typical barrier) in 24, and that much higher in 11. Only 10 of the lower ones were converged saddles that lead to the products, and those were at most 0.5 eV lower.", "As a test of the program alone, VASP made r²SCAN+rVV10 single points on the same structures for 1099 steps of smaller fragments without spin. Its barriers differed from our DFT code's by a mean 0.004 eV (0.6% of their mean size), and by at most 0.03."], "outcome": "The top is a saddle that was converged on DFT's forces, with a negative curvature along its mode. DFT relaxations from its two sides gave the structures before and after it. Those could stop at 0.05 eV/Å, so either may be a shelf and no true minimum.", "top_above_the_reactants_eV": {"rev-vdW-DF2": 0.64, "r²SCAN+rVV10": 0.92, "optB88-vdW": 0.54, "RPBE": 0.51, "range": "0.41 eV, 63% of their mean size (0.38 eV without RPBE)"}, "reaction_energy_eV": {"rev-vdW-DF2": -0.13, "r²SCAN+rVV10": 0.12, "optB88-vdW": -0.23, "RPBE": -0.32, "range": "0.44 eV, 220% of their mean size (0.35 eV without RPBE)", "signs": "differ"}, "rates": {"about": "By transition-state theory, at kT/h over the highest in free energy of the top and the two sides, with no tunnelling, diffusion or count of equivalent paths. Where two fragments meet, a constant is per site, and is to be multiplied by both coverages. The adsorbate's atoms vibrate harmonically on a rigid slab, with imaginary modes and those under 50 cm⁻¹ raised to that, which understates the entropy of what is loosely bound.", "°C": [200, 300, 400], "forward": {"rev-vdW-DF2_zero_point_change_to_the_top_eV": -0.02, "rev-vdW-DF2_prefactor_over_the_top_at_300_°C_per_s": "6.5e+12", "log10_rate_constant_per_s": {"rev-vdW-DF2": [6.2, 7.4, 8.2], "r²SCAN+rVV10": [3.2, 4.9, 6.1], "optB88-vdW": [7.3, 8.3, 9.0], "RPBE": [7.6, 8.5, 9.2], "range": [4.4, 3.6, 3.1], "range_without_RPBE": [4.1, 3.4, 2.9]}}, "backward": {"rev-vdW-DF2_zero_point_change_to_the_top_eV": -0.01, "rev-vdW-DF2_prefactor_over_the_top_at_300_°C_per_s": "2.5e+12", "log10_rate_constant_per_s": {"rev-vdW-DF2": [4.2, 5.7, 6.7], "r²SCAN+rVV10": [3.9, 5.4, 6.4], "optB88-vdW": [4.2, 5.7, 6.7], "RPBE": [3.6, 5.2, 6.3], "range": [0.6, 0.5, 0.4], "range_without_RPBE": [0.3, 0.3, 0.3]}}}, "in_rev-vdW-DF2": {"apart": {"Cu(CH3NC(CH3)NCH2)*": "Cu to 3 Al and 2 Cu; C to 1 Al; N to 1 Al (×2)", "Cu*": "Cu to 3 Al and 2 Cu", "CH3NC(CH3)NCH2*": "C to 1 Al; N to 1 Al (×2)"}, "along_the_path": {"before": {"eV_against_the_top_on_the_structures_mesh": -0.65, "parting_Cu1–N11_Å": 1.97, "bonded": "Cu to 3 Al and 2 Cu; C to 1 Al; N to 1 Al (×2)"}, "top": {"eV_against_the_top_on_the_structures_mesh": 0.0, "parting_Cu1–N11_Å": 2.89, "bonded": "Cu to 1 Al and 1 Cu; C to 1 Al; N to 1 Al (×2)"}, "after": {"eV_against_the_top_on_the_structures_mesh": -0.3, "parting_Cu1–N11_Å": 4.24, "bonded": "Cu to 2 Al and 2 Cu; C to 1 Al; N to 1 Al (×2)"}}, "at_the_top": {"bonds_to_the_slab_Å": {"Cu1–Cu(s)": [2.33], "Cu1–Al(s)": [2.42], "C2–Al(s)": [2.06], "N5–Al(s)": [1.97], "N11–Al(s)": [1.95]}, "own_bonds_Å": {"C2–N5": 1.47, "N5–C6": 1.34, "C6–C7": 1.51, "C6–N11": 1.35, "N11–C12": 1.47}, "bader_charge_e": -1.95, "bader_charges_e": {"Cu1": -0.33, "C2": -0.28, "N5": -1.37, "C6": 0.99, "C7": 0.01, "N11": -1.36, "C12": 0.31}, "work_function_eV": {"clean": 4.09, "with_it": 3.5}, "d_band_centre_of_the_bonded_atoms_when_clean_eV": -3.45, "largest_move_of_a_slab_atom_Å": 0.56, "wavenumbers_cm-1": "49i 76 84 94 120 169 176 198 218 235 251 273 367 389 480 524 545 595 672 821 922 994 1004 1073 1081 1110 1127 1169 1338 1363 1392 1399 1412 1435 1443 1446 1477 2902 2924 2933 2958 2995 3003 3012 3057", "structure_Å": "Cu1 0.00 0.00 1.92; C2 -5.00 0.25 1.96; H3 -5.15 1.34 2.03; H4 -5.43 -0.23 2.85; N5 -3.57 -0.08 1.80; C6 -3.07 -1.06 2.57; C7 -3.54 -1.25 3.98; H8 -4.04 -0.34 4.36; H9 -4.25 -2.10 4.05; H10 -2.70 -1.48 4.64; N11 -2.16 -1.91 2.05; C12 -1.45 -2.83 2.95; H13 -2.12 -3.57 3.41; H14 -0.92 -2.29 3.76; H15 -0.69 -3.38 2.37; Al(s) 0.90 -1.05 -0.07; Cu(s) -0.21 1.23 -0.05; Al(s) -5.88 -0.51 0.26; Al(s) -2.73 0.77 0.23; Al(s) -2.41 -2.53 0.22"}}, "run_times": ["a search for a fragment's poses with the learned potential PET-MAD (130 atoms): 1,253 s on 16 vCPUs (Intel Xeon).", "a search for a step's saddles with the learned potential PET-MAD (130 atoms): 1,495 s on 16 vCPUs (AMD EPYC).", "rev-vdW-DF2 search for a saddle and its ends in our DFT code, with the learned potential PET-MAD choosing the steps (130 atoms): 744 s on 16 vCPUs (AMD EPYC).", "rev-vdW-DF2 relaxation of a slab in our DFT code (115 atoms): 109 s on 16 vCPUs (Intel Xeon).", "rev-vdW-DF2 single point on a slab in our DFT code, with a search for lower electronic states, 3 runs (115 to 130 atoms): 36 to 611 s each on 16 vCPUs (AMD EPYC, Intel Xeon).", "r²SCAN+rVV10 single point on a slab in our DFT code, with a search for lower electronic states, 2 runs (115 to 130 atoms): 228 to 558 s each on 16 vCPUs (AMD EPYC, Intel Xeon).", "optB88-vdW single point on a slab in our DFT code, with a search for lower electronic states, 2 runs (115 to 130 atoms): 135 to 218 s each on 16 vCPUs (Intel Xeon).", "RPBE single point on a slab in our DFT code, with a search for lower electronic states, 2 runs (115 to 130 atoms): 53 to 85 s each on 16 vCPUs (AMD EPYC).", "searches for saddles and their ends with a learned potential, and not DFT (130 atoms): 33 s on one shared H100.", "rev-vdW-DF2 force constants of an adsorbate by finite differences in our DFT code, 3 runs (130 atoms): 619 to 878 s each on 16 vCPUs (AMD EPYC, Intel Xeon)."]}